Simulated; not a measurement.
{"property": "XPS core-level shifts at a defect", "host": "4H-SiC", "formula": "SiC", "space_group": "P6_3mc", "defect": "F on a site of C", "symbol": "F_C(+1)", "charge": 1, "series": ["Core-level shifts of the host's atoms around a guest on a site of C in 4H-SiC"], "method": "Every value is calculated by DFT, and not measured, in the plane-wave PAW program VASP 6.6.1. The cell has 160 sites, on a lattice from r²SCAN in our DFT code, with one mean-value k-point, a cutoff of 410 eV and the PAW files C, F and Si_GW. The start is the lowest state of this charge in an earlier search of many sites, shapes and spins, in r²SCAN and HSE06. Its relaxation is in the meta-GGA r²SCAN, as a closed shell. That state's bonds, charges and core levels are used to choose at most three atoms, within 5.5 Å of the defect. On that structure, r²SCAN, the screened hybrid HSE06 and the GGA PBEsol give each one's binding energy as the difference of two total energies (ΔSCF), without and with a whole core hole. Its electron leaves the cell, the valence electrons relax, and the atoms and the other core electrons are held. The hole has no spin, and there is no spin–orbit coupling. Such an energy holds a constant of the PAW file, so only its shift is given, from a reference in the same supercell. Our own code aligns each cell with the perfect one by its far atoms' core levels, and takes out the potential of a charged defect's images, as Kumagai and Oba's point charges (Phys. Rev. B 89, 195205) in the crystal's calculated static permittivity. Bader charges are from critic2, with the smooth valence density summed in the whole density's basins, so they can differ from all-electron ones. The warm-ups start from neutral atoms' density, which in a charged cell draws a harmless warning from VASP's mixer (BRMIX).", "definitions": "A positive shift is to a higher binding energy. It's that between two peaks of one sample, with one Fermi level, in the limit of few defects. A defect that moves the Fermi level also moves all the peaks together, which isn't counted. A charged defect's own potential is counted, with no screening by free carriers or by a nearby defect of the other sign. The initial-state part is from the Kohn–Sham core level in the ground state, and the screening part is the rest, which is negative where the electrons screen the hole better than at the reference. The final state is the one that an SCF with a closed shell reached, and there are no satellites, widths or intensities. Few atoms lie beside a dilute defect, so a shift doesn't show that its peak could be seen. A small v is a vacancy.", "lab_check": "This method missed its lab check, whose mark was a mean miss of 25%. On 36 shifts of a host's atom with one or two known bonds changed, r²SCAN's mean miss was 0.63 eV, or 56% of the measured shifts' mean size (59% in HSE06 and 52% in PBEsol). Of the 34 that were measured at 0.3 eV or more, it gave 33 the right sign and 1 almost no shift, but it gave the smaller shift of Si–H in silicon the wrong sign. All are lines of O, C, Si, Ge or As, so no metal's line was checked, and none was measured at a lone defect in a bulk crystal. They are of the same bond at a surface, at an interface or in a film, where its strain, screening and charge differ. Our shift was too large in 13 of the 14 where our defect was charged (mostly O–H), and too small in 15 of the 22 where it was neutral. On 6 shifts between two forms of a guest, mostly in heavily doped or implanted samples, r²SCAN's mean miss was 2.55 eV (89%), with every sign right. Most of that miss is from two shifts in SiO₂ between forms of opposite charge, which it made about 2.5 times too large.", "known_error": "In our tests in r²SCAN, a cell about twice as large moved 35 shifts at 16 charged defects by a mean 0.02 eV (1.5% of their mean size) and at most 0.08, and 12 shifts at 6 neutral ones by a mean 0.04 eV (6%) and at most 0.15, at a deep defect in silicon. A cutoff of 600 eV with harder PAW files for the light elements moved 20 shifts by a mean 0.01 eV (0.7%). Like atoms' core levels in the perfect cells differ by up to 0.04 eV, and mostly by under 0.01, so a shift of under 0.1 eV means little. Searching 61 defects again, with three times the random moves, found a lower state at 7 of their 183 stable charges (4%).", "notes": ["F's own line isn't given, as this defect is the reference for F's other forms in this crystal.", "In our tests on a few gas molecules, the frozen core of this PAW file for Si made Si 2p shifts about 10% larger than all-electron ΔSCF's in PySCF with bonds to F or Cl, and about 20% with bonds to O."], "lines": [{"line": "Si 2p", "atom": "Si3", "which": "the Si whose bonds the defect changes most, or one of several such, which is on or near a site of its own, 1.8 Å from the nearest part of the defect", "neighbours_in_r²SCAN": "1 F at 1.80 Å and 3 C at 1.82 to 1.86 Å", "Bader_charge_in_r²SCAN_e": 2.77, "against": "the line of Si on the same kind of site in the perfect crystal", "shift_eV": {"r²SCAN": 1.46, "HSE06": 1.52, "PBEsol": 1.32}, "shift_from_the_mean_line_of_all_its_sites_eV": {"r²SCAN": 1.47, "HSE06": 1.54, "PBEsol": 1.35}, "agreement_between_methods": "The three methods agree on the sign. They span 0.20 eV, or 14% of their mean size.", "parts_in_r²SCAN_eV": {"initial_state": 1.46, "screening": 0.0}, "alignment_and_images_included_in_r²SCAN_eV": 0.33, "reference_sites_in_r²SCAN": [{"share": 0.5, "neighbours": "4 C at 1.88 to 1.89 Å", "Bader_charge_e": 2.74, "shift_from_the_mean_eV": -0.02}, {"is_this_atom's": true, "share": 0.5, "neighbours": "4 C at 1.89 to 1.90 Å", "Bader_charge_e": 2.73, "shift_from_the_mean_eV": 0.02}]}, {"line": "C 1s", "atom": "C15", "which": "of the C at and around the defect, the one with the largest initial-state shift, which is on or near a site of its own, 3.2 Å from the nearest part of the defect", "neighbours_in_r²SCAN": "4 Si at 1.86 to 1.91 Å", "Bader_charge_in_r²SCAN_e": -2.71, "against": "the line of C on the same kind of site in the perfect crystal", "shift_eV": {"r²SCAN": 0.78, "HSE06": 0.8, "PBEsol": 0.75}, "shift_from_the_mean_line_of_all_its_sites_eV": {"r²SCAN": 0.76, "HSE06": 0.77, "PBEsol": 0.72}, "agreement_between_methods": "The three methods agree on the sign. They span 0.05 eV, or 6% of their mean size.", "parts_in_r²SCAN_eV": {"initial_state": 0.85, "screening": -0.07}, "alignment_and_images_included_in_r²SCAN_eV": 0.32, "reference_sites_in_r²SCAN": [{"is_this_atom's": true, "share": 0.5, "neighbours": "4 Si at 1.88 to 1.90 Å", "Bader_charge_e": -2.73, "shift_from_the_mean_eV": -0.03}, {"share": 0.5, "neighbours": "4 Si at 1.89 Å", "Bader_charge_e": -2.73, "shift_from_the_mean_eV": 0.03}]}], "structure_in_r²SCAN": {"shape": "One F lies 0.86 Å from a 4-fold site of C, with 2 Si at 1.79 to 1.80 Å. The site of C that holds F is of kind 2 of 2, which has 4 Si at 1.89 Å in the perfect crystal.", "largest_force_eV_per_Å": 0.03, "triplet_above_the_closed_shell_at_this_structure_and_k_point_eV": 2.04, "nearest_and_most_shifted_atoms": {"columns": "atom, x, y and z (Å from the defect's middle), Bader charge (e), and initial-state shift (eV; C 1s and Si 2p) from its own site in the perfect crystal, or for one of the defect's own atoms from its reference", "rows": ["F1 0.000 0.000 0.000 -0.99 –", "Si2 0.521 -0.293 -1.686 +2.81 +1.44", "Si3 -1.176 0.684 1.173 +2.77 +1.46", "Si4 0.748 -2.094 1.258 +2.06 +0.40", "Si5 2.201 0.409 1.259 +2.05 +0.39", "C6 -0.995 -1.231 -2.058 -2.75 +0.42", "C7 0.576 1.489 -2.056 -2.75 +0.42", "C8 -0.982 2.374 0.515 -2.74 +0.48", "C9 -2.551 -0.323 0.514 -2.74 +0.47", "Si10 -2.522 -0.326 -1.391 +2.74 +0.47", "Si11 -0.971 2.358 -1.390 +2.74 +0.47", "C12 -0.876 -2.905 0.537 -2.67 +0.72", "C13 2.091 2.218 0.535 -2.67 +0.72", "C14 2.100 -1.202 -1.959 -2.72 +0.80", "C15 -0.931 0.542 3.010 -2.71 +0.85", "Si16 -0.932 -2.983 -1.360 +2.74 +0.39", "Si17 2.132 -1.223 -3.898 +2.71 +0.52"]}, "primitive_cell_Å": ["3.0779 0.0000 0.0000", "-1.5390 2.6655 0.0000", "0.0000 0.0000 10.0772"], "supercell_matrix": [[0, 4, 0], [2, -1, -1], [-5, -2, 0]], "nearest_image_Å": 12.3}, "run_times": ["r²SCAN relaxation in VASP, with core levels and a triplet's single point (160 atoms): 634 s on 16 vCPUs (AMD EPYC).", "r²SCAN relaxation of the perfect cell in VASP, with core levels and Bader charges (160 atoms): 369 s on 16 vCPUs (AMD EPYC).", "r²SCAN single point in VASP, and its Bader charges in critic2, 2 runs (160 atoms): 179 to 228 s each on 16 vCPUs (AMD EPYC).", "r²SCAN single points without a core hole and with each, in VASP, from a semilocal warm-up, 3 runs (160 atoms): 379 to 939 s each on 16 vCPUs (AMD EPYC).", "HSE06 single point without a core hole, in VASP, from a semilocal warm-up, 2 runs (160 atoms): 336 to 651 s each on 16 vCPUs (AMD EPYC, Intel Xeon).", "HSE06 single point with a core hole, in VASP, from a semilocal warm-up, 6 runs (160 atoms): 397 to 830 s each on 16 vCPUs (AMD EPYC).", "PBEsol single points without a core hole and with each, in VASP, from a semilocal warm-up, 3 runs (160 atoms): 191 to 322 s each on 16 vCPUs (AMD EPYC).", "PBEsol single point without a core hole, in VASP, from a semilocal warm-up (160 atoms): 72 s on 16 vCPUs (AMD EPYC)."]}